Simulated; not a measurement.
{"material": "monolayer PdS₂ on WSi₂(110)", "family": "contacts to monolayer semiconductors", "design": {"channel": "PdS2", "contact": "WSi2", "face": null}, "system": "monolayer PdS₂ on WSi₂(110)", "channel": "PdS₂", "contact": "WSi₂", "contact_structure": "C11b", "contact_face": "(110)", "method": "One unstrained sheet on a slab of the contact, relaxed in r²SCAN+rVV10 by our DFT code, with 0.1 eV of Gaussian smearing, from a structure that the learned potential PET-MAD had chosen and relaxed. The free sheet's HSE06 band edges, with spin–orbit shifts from r²SCAN in VASP, are placed by the electrostatic potential at the sheet's innermost atoms. The values are the cells' weighted mean.", "check_against_measurements": {"summary": "Against published spectra of 18 monolayers on clean conductors (such as those of Bruix et al.), hole barriers were 0.20 eV off (root mean square, and 0.64 at worst), and the change from one channel to another 0.13 eV off, while three monolayer transistors' electron barriers (Xing et al. and Liu et al.) were 0.16 to 0.63 eV under the calculated ones. The change from one contact to another is much less sure: in those spectra it was 0.23 eV off, no better than predicting no change (0.20), and in devices, mostly of thicker flakes that were calculated as one sheet, it was 0.34 eV off against 0.42, a gain that rests on one laboratory's series, with only 5 of 14 large calculated changes measured at half their size or more. One more measured contact gave no result, as its relaxation didn't settle. A later comparison, with one spectrum each of MoSSe, WSSe, PtTe₂, phosphorene, arsenene and PbI₂ (such as that of Sakano et al.), was worse: their hole barriers were 0.38 eV off (0.73 for phosphorene), and a change of channel 0.41 eV, against 0.73 for predicting none. Beyond those, only the dichalcogenides of Mo and W, PtSe₂, InSe and GaSe were compared. The other properties, the metallic compounds and most of the other contacts weren't.", "properties": {"electron barrier": {"bar": "missed, with an error of 0.23 eV in a change of contact in spectra, against 0.20 for predicting no change, though it met the bar in devices and, over all the spectra, for a change of channel", "least_change_taken_as_resolved": "0.45 eV"}, "hole barrier": {"bar": "missed, with an error of 0.23 eV in a change of contact in spectra, against 0.20 for predicting no change, though it met the bar in devices and, over all the spectra, for a change of channel", "least_change_taken_as_resolved": "0.45 eV"}}, "failed": {"a barrier's change between two contacts, against spectra": "an error in a change of 0.23 eV, against a bar of 0.40 and 0.20 for predicting no change, though it beat that against devices"}}, "limits": "This is an ideal, clean and static contact to an undoped sheet, unlike a metal that is evaporated straight onto one. The free sheet's edges are moved rigidly, which leaves out the contact's screening of the gap and the mixing of their states. Barriers read from transistors can be far lower. Only pure Fe, Co and Ni have spin, and no charge density wave is looked for, though a contact's free top layer can relax into one. The sheet can shift one thin slab's work function by up to about 0.3 eV.", "caution": "Some of these results are doubtful; see the notes after them.", "definitions": "The electron barrier is the sheet's conduction edge less the Fermi level, and the hole barrier the Fermi level less its valence edge. The spacing is between the two facing planes of atoms. The work of separation parts the two without letting either relax.", "free_sheet": {"structure": "pentagonal", "lattice_A": [5.407, 5.526], "ionisation_energy_eV": 6.224, "electron_affinity_eV": 3.987}, "values": {"electron_barrier_eV": 0.723, "hole_barrier_eV": 1.514, "work_function_of_slab_underside_eV": 4.302, "vacuum_level_change_on_adding_sheet_eV": 0.785, "rigid_work_of_separation_J_per_m2": 1.732, "spacing_between_outer_planes_A": 2.272}, "cells": [{"contact_thickness": "4 planes", "contact_strains": [0.0266, -0.0118], "area_A2": 89.64, "weight": 0.5, "values": {"electron_barrier_eV": 0.722, "hole_barrier_eV": 1.515, "work_function_of_slab_underside_eV": 4.322, "vacuum_level_change_on_adding_sheet_eV": 0.769, "rigid_work_of_separation_J_per_m2": 1.715, "spacing_between_outer_planes_A": 2.27}, "largest_force_eV_per_A": 0.029, "structure_from_learned_potential": {"cell_A": [[5.407, 5.526, 0.0], [-10.814, 5.526, 0.0], [0.0, 0.0, 24.856]], "symbols": ["S", "S", "Pd", "Pd", "S", "S", "S", "S", "Pd", "Pd", "S", "S", "S", "S", "Pd", "Pd", "S", "S", "W", "W", "W", "W", "W", "Si", "Si", "Si", "Si", "Si", "Si", "Si", "Si", "Si", "Si", "W", "W", "W", "W", "W", "Si", "Si", "Si", "Si", "Si", "Si", "Si", "Si", "Si", "Si", "W", "W", "W", "W", "W", "Si", "Si", "Si", "Si", "Si", "Si", "Si", "Si", "Si", "Si", "W", "W", "W", "W", "W", "Si", "Si", "Si", "Si", "Si", "Si", "Si", "Si", "Si", "Si"], "positions_A": [[-0.206, 10.12, 17.328], [1.402, 12.869, 17.396], [1.963, 10.72, 16.901], [4.772, 13.447, 16.722], [2.641, 13.995, 16.121], [4.161, 11.226, 16.443], [5.221, 4.519, 17.499], [6.768, 7.141, 17.856], [7.348, 5.13, 16.849], [10.117, 8.007, 16.545], [7.903, 8.738, 15.588], [9.419, 5.892, 16.135], [5.462, 10.026, 17.558], [6.917, 12.872, 17.41], [7.44, 10.769, 16.516], [10.217, 13.438, 16.912], [8.048, 14.145, 16.206], [9.779, 11.343, 16.064], [1.112, 4.437, 13.736], [-0.043, -0.0, 13.793], [-2.21, 7.79, 13.822], [-3.207, 3.295, 13.794], [-6.462, 6.534, 13.803], [2.86, 6.299, 13.746], [1.8, 1.761, 13.806], [-5.707, 4.01, 13.788], [-1.394, 5.182, 13.892], [-4.721, 8.462, 13.81], [-0.685, 2.591, 13.819], [3.68, 3.637, 13.736], [-3.95, 5.843, 13.87], [0.366, 6.977, 13.82], [-8.343, 4.774, 13.762], [2.704, 2.763, 11.547], [-3.785, 9.394, 11.547], [-0.541, 6.079, 11.547], [-1.622, 1.658, 11.547], [-4.866, 4.974, 11.547], [4.514, 4.613, 11.563], [-7.382, 5.718, 11.563], [-4.138, 2.402, 11.563], [0.188, 3.508, 11.563], [-3.056, 6.823, 11.563], [0.893, 0.913, 11.563], [-5.595, 7.544, 11.563], [-2.351, 4.229, 11.563], [1.975, 5.334, 11.563], [-1.269, 8.65, 11.563], [-6.488, 6.631, 9.339], [-2.163, 7.736, 9.339], [1.081, 4.421, 9.339], [0.0, 0.0, 9.339], [-3.244, 3.316, 9.339], [-4.678, 8.481, 9.275], [-5.76, 4.06, 9.275], [2.892, 6.271, 9.275], [-9.004, 7.376, 9.275], [-1.434, 5.166, 9.275], [-8.298, 4.781, 9.275], [-3.973, 5.887, 9.275], [-0.729, 2.571, 9.275], [3.597, 3.676, 9.275], [0.353, 6.992, 9.275], [-4.866, 4.974, 7.14], [-0.541, 6.079, 7.14], [2.704, 2.763, 7.14], [-3.785, 9.394, 7.14], [-1.622, 1.658, 7.14], [-3.056, 6.823, 7.0], [-4.138, 2.402, 7.0], [-6.3, 10.139, 7.0], [-7.382, 5.718, 7.0], [0.188, 3.508, 7.0], [-1.269, 8.65, 7.0], [-2.351, 4.229, 7.0], [0.893, 0.913, 7.0], [-5.595, 7.544, 7.0], [1.975, 5.334, 7.0]]}, "structure_after_dft": {"cell_A": [[5.407, 5.526, 0.0], [-10.814, 5.526, 0.0], [0.0, 0.0, 24.856]], "symbols": ["S", "S", "Pd", "Pd", "S", "S", "S", "S", "Pd", "Pd", "S", "S", "S", "S", "Pd", "Pd", "S", "S", "W", "W", "W", "W", "W", "Si", "Si", "Si", "Si", "Si", "Si", "Si", "Si", "Si", "Si", "W", "W", "W", "W", "W", "Si", "Si", "Si", "Si", "Si", "Si", "Si", "Si", "Si", "Si", "W", "W", "W", "W", "W", "Si", "Si", "Si", "Si", "Si", "Si", "Si", "Si", "Si", "Si", "W", "W", "W", "W", "W", "Si", "Si", "Si", "Si", "Si", "Si", "Si", "Si", "Si", "Si"], "positions_A": [[-0.241, 10.008, 17.438], [1.438, 12.769, 17.523], [1.932, 10.616, 16.936], [4.752, 13.363, 16.736], [2.638, 13.942, 16.106], [4.097, 11.144, 16.443], [5.227, 4.433, 17.524], [6.733, 7.086, 17.76], [7.357, 5.057, 16.843], [10.163, 7.895, 16.704], [8.067, 8.574, 15.638], [9.444, 5.803, 16.178], [5.404, 9.908, 17.511], [6.889, 12.744, 17.375], [7.384, 10.622, 16.484], [10.185, 13.355, 16.766], [8.009, 14.077, 16.144], [9.74, 11.249, 15.98], [1.087, 4.459, 13.705], [-0.041, -0.012, 13.751], [-2.231, 7.799, 13.804], [-3.223, 3.303, 13.772], [-6.425, 6.502, 13.813], [2.839, 6.297, 13.779], [1.774, 1.802, 13.859], [-5.701, 3.993, 13.772], [-1.378, 5.181, 14.02], [-4.744, 8.496, 13.81], [-0.691, 2.621, 13.843], [3.633, 3.679, 13.734], [-3.939, 5.817, 13.86], [0.346, 6.961, 13.846], [-8.384, 4.792, 13.799], [2.704, 2.763, 11.554], [-3.785, 9.394, 11.554], [-0.541, 6.079, 11.554], [-1.622, 1.658, 11.554], [-4.866, 4.974, 11.554], [4.514, 4.613, 11.557], [-7.382, 5.718, 11.557], [-4.138, 2.402, 11.557], [0.188, 3.508, 11.557], [-3.056, 6.823, 11.557], [0.893, 0.913, 11.557], [-5.595, 7.544, 11.557], [-2.351, 4.229, 11.557], [1.975, 5.334, 11.557], [-1.269, 8.65, 11.557], [-6.488, 6.631, 9.309], [-2.163, 7.736, 9.309], [1.081, 4.421, 9.309], [0.0, 0.0, 9.309], [-3.244, 3.316, 9.309], [-4.678, 8.481, 9.277], [-5.76, 4.06, 9.277], [2.892, 6.271, 9.277], [-9.004, 7.376, 9.277], [-1.434, 5.166, 9.277], [-8.298, 4.781, 9.277], [-3.973, 5.887, 9.277], [-0.729, 2.571, 9.277], [3.597, 3.676, 9.277], [0.353, 6.992, 9.277], [-4.866, 4.974, 7.142], [-0.541, 6.079, 7.142], [2.704, 2.763, 7.142], [-3.785, 9.394, 7.142], [-1.622, 1.658, 7.142], [-3.056, 6.823, 6.996], [-4.138, 2.402, 6.996], [-6.3, 10.139, 6.996], [-7.382, 5.718, 6.996], [0.188, 3.508, 6.996], [-1.269, 8.65, 6.996], [-2.351, 4.229, 6.996], [0.893, 0.913, 6.996], [-5.595, 7.544, 6.996], [1.975, 5.334, 6.996]]}}, {"contact_thickness": "5 planes", "contact_strains": [0.0266, -0.0118], "area_A2": 89.64, "weight": 0.5, "values": {"electron_barrier_eV": 0.724, "hole_barrier_eV": 1.513, "work_function_of_slab_underside_eV": 4.282, "vacuum_level_change_on_adding_sheet_eV": 0.801, "rigid_work_of_separation_J_per_m2": 1.75, "spacing_between_outer_planes_A": 2.273}, "largest_force_eV_per_A": 0.026, "structure_from_learned_potential": {"cell_A": [[5.407, 5.526, 0.0], [-10.814, 5.526, 0.0], [0.0, 0.0, 27.125]], "symbols": ["S", "S", "Pd", "Pd", "S", "S", "S", "S", "Pd", "Pd", "S", "S", "S", "S", "Pd", "Pd", "S", "S", "W", "W", "W", "W", "W", "Si", "Si", "Si", "Si", "Si", "Si", "Si", "Si", "Si", "Si", "W", "W", "W", "W", "W", "Si", "Si", "Si", "Si", "Si", "Si", "Si", "Si", "Si", "Si", "W", "W", "W", "W", "W", "Si", "Si", "Si", "Si", "Si", "Si", "Si", "Si", "Si", "Si", "W", "W", "W", "W", "W", "Si", "Si", "Si", "Si", "Si", "Si", "Si", "Si", "Si", "Si", "W", "W", "W", "W", "W", "Si", "Si", "Si", "Si", "Si", "Si", "Si", "Si", "Si", "Si"], "positions_A": [[-0.201, 10.126, 19.597], [1.41, 12.873, 19.666], [1.969, 10.723, 19.174], [4.78, 13.451, 19.0], [2.651, 13.995, 18.39], [4.166, 11.229, 18.72], [5.228, 4.522, 19.765], [6.77, 7.142, 20.125], [7.356, 5.132, 19.118], [10.125, 8.01, 18.815], [7.908, 8.74, 17.859], [9.425, 5.896, 18.402], [5.468, 10.027, 19.826], [6.926, 12.875, 19.676], [7.444, 10.773, 18.777], [10.222, 13.441, 19.174], [8.051, 14.15, 18.47], [9.785, 11.344, 18.327], [1.111, 4.437, 15.993], [-0.042, -0.0, 16.051], [-2.21, 7.789, 16.081], [-3.207, 3.296, 16.054], [-6.462, 6.533, 16.061], [2.86, 6.3, 16.022], [1.803, 1.762, 16.083], [-5.706, 4.011, 16.063], [-1.391, 5.186, 16.17], [-4.721, 8.465, 16.09], [-0.685, 2.59, 16.096], [3.68, 3.635, 16.009], [-3.951, 5.841, 16.144], [0.364, 6.975, 16.095], [-8.346, 4.773, 16.036], [2.704, 2.763, 13.808], [-3.785, 9.394, 13.808], [-0.541, 6.079, 13.808], [-1.622, 1.658, 13.808], [-4.866, 4.974, 13.808], [4.514, 4.613, 13.832], [-7.382, 5.718, 13.832], [-4.138, 2.402, 13.832], [0.188, 3.508, 13.832], [-3.056, 6.823, 13.832], [0.893, 0.913, 13.832], [-5.595, 7.544, 13.832], [-2.351, 4.229, 13.832], [1.975, 5.334, 13.832], [-1.269, 8.65, 13.832], [-6.488, 6.631, 11.577], [-2.163, 7.736, 11.577], [1.081, 4.421, 11.577], [0.0, 0.0, 11.577], [-3.244, 3.316, 11.577], [-4.678, 8.481, 11.556], [-5.76, 4.06, 11.556], [2.892, 6.271, 11.556], [-9.004, 7.376, 11.556], [-1.434, 5.166, 11.556], [-8.298, 4.781, 11.556], [-3.973, 5.887, 11.556], [-0.729, 2.571, 11.556], [3.597, 3.676, 11.556], [0.353, 6.992, 11.556], [-4.866, 4.974, 9.344], [-0.541, 6.079, 9.344], [2.704, 2.763, 9.344], [-3.785, 9.394, 9.344], [-1.622, 1.658, 9.344], [-3.056, 6.823, 9.282], [-4.138, 2.402, 9.282], [-6.3, 10.139, 9.282], [-7.382, 5.718, 9.282], [0.188, 3.508, 9.282], [-1.269, 8.65, 9.282], [-2.351, 4.229, 9.282], [0.893, 0.913, 9.282], [-5.595, 7.544, 9.282], [1.975, 5.334, 9.282], [-3.244, 3.316, 7.148], [1.081, 4.421, 7.148], [-6.488, 6.631, 7.148], [-2.163, 7.736, 7.148], [0.0, 0.0, 7.148], [-1.434, 5.166, 7.0], [2.892, 6.271, 7.0], [-4.678, 8.481, 7.0], [-5.76, 4.06, 7.0], [-9.004, 7.376, 7.0], [0.353, 6.992, 7.0], [-0.729, 2.571, 7.0], [-8.298, 4.781, 7.0], [-3.973, 5.887, 7.0], [-7.217, 9.202, 7.0]]}, "structure_after_dft": {"cell_A": [[5.407, 5.526, 0.0], [-10.814, 5.526, 0.0], [0.0, 0.0, 27.125]], "symbols": ["S", "S", "Pd", "Pd", "S", "S", "S", "S", "Pd", "Pd", "S", "S", "S", "S", "Pd", "Pd", "S", "S", "W", "W", "W", "W", "W", "Si", "Si", "Si", "Si", "Si", "Si", "Si", "Si", "Si", "Si", "W", "W", "W", "W", "W", "Si", "Si", "Si", "Si", "Si", "Si", "Si", "Si", "Si", "Si", "W", "W", "W", "W", "W", "Si", "Si", "Si", "Si", "Si", "Si", "Si", "Si", "Si", "Si", "W", "W", "W", "W", "W", "Si", "Si", "Si", "Si", "Si", "Si", "Si", "Si", "Si", "Si", "W", "W", "W", "W", "W", "Si", "Si", "Si", "Si", "Si", "Si", "Si", "Si", "Si", "Si"], "positions_A": [[-0.243, 10.016, 19.701], [1.437, 12.777, 19.801], [1.931, 10.625, 19.211], [4.75, 13.37, 18.998], [2.635, 13.951, 18.375], [4.094, 11.151, 18.709], [5.226, 4.452, 19.795], [6.73, 7.097, 20.032], [7.358, 5.067, 19.117], [10.16, 7.909, 18.994], [8.063, 8.583, 17.914], [9.445, 5.821, 18.454], [5.399, 9.918, 19.784], [6.885, 12.751, 19.642], [7.381, 10.63, 18.756], [10.182, 13.363, 19.04], [8.007, 14.087, 18.415], [9.744, 11.254, 18.254], [1.09, 4.457, 15.978], [-0.045, -0.009, 16.024], [-2.236, 7.801, 16.082], [-3.224, 3.303, 16.043], [-6.43, 6.502, 16.072], [2.838, 6.3, 16.045], [1.774, 1.803, 16.131], [-5.707, 4.0, 16.042], [-1.377, 5.177, 16.282], [-4.746, 8.494, 16.077], [-0.693, 2.621, 16.115], [3.637, 3.673, 16.009], [-3.94, 5.819, 16.124], [0.349, 6.96, 16.11], [-8.383, 4.79, 16.071], [2.704, 2.763, 13.816], [-3.785, 9.394, 13.816], [-0.541, 6.079, 13.816], [-1.622, 1.658, 13.816], [-4.866, 4.974, 13.816], [4.514, 4.613, 13.83], [-7.382, 5.718, 13.83], [-4.138, 2.402, 13.83], [0.188, 3.508, 13.83], [-3.056, 6.823, 13.83], [0.893, 0.913, 13.83], [-5.595, 7.544, 13.83], [-2.351, 4.229, 13.83], [1.975, 5.334, 13.83], [-1.269, 8.65, 13.83], [-6.488, 6.631, 11.564], [-2.163, 7.736, 11.564], [1.081, 4.421, 11.564], [0.0, 0.0, 11.564], [-3.244, 3.316, 11.564], [-4.678, 8.481, 11.558], [-5.76, 4.06, 11.558], [2.892, 6.271, 11.558], [-9.004, 7.376, 11.558], [-1.434, 5.166, 11.558], [-8.298, 4.781, 11.558], [-3.973, 5.887, 11.558], [-0.729, 2.571, 11.558], [3.597, 3.676, 11.558], [0.353, 6.992, 11.558], [-4.866, 4.974, 9.318], [-0.541, 6.079, 9.318], [2.704, 2.763, 9.318], [-3.785, 9.394, 9.318], [-1.622, 1.658, 9.318], [-3.056, 6.823, 9.281], [-4.138, 2.402, 9.281], [-6.3, 10.139, 9.281], [-7.382, 5.718, 9.281], [0.188, 3.508, 9.281], [-1.269, 8.65, 9.281], [-2.351, 4.229, 9.281], [0.893, 0.913, 9.281], [-5.595, 7.544, 9.281], [1.975, 5.334, 9.281], [-3.244, 3.316, 7.143], [1.081, 4.421, 7.143], [-6.488, 6.631, 7.143], [-2.163, 7.736, 7.143], [0.0, 0.0, 7.143], [-1.434, 5.166, 7.006], [2.892, 6.271, 7.006], [-4.678, 8.481, 7.006], [-5.76, 4.06, 7.006], [-9.004, 7.376, 7.006], [0.353, 6.992, 7.006], [-0.729, 2.571, 7.006], [-8.298, 4.781, 7.006], [-3.973, 5.887, 7.006], [-7.217, 9.202, 7.006]]}}], "notes_on_the_results": {"notes": ["in the first cell, the atoms of the sheet's lowest plane lie from 1.83 to 2.63 Å over the contact's top plane, and the barriers are means over places that differ by up to 0.24 eV", "in the second cell, the atoms of the sheet's lowest plane lie from 1.83 to 2.63 Å over the contact's top plane, and the barriers are means over places that differ by up to 0.26 eV", "a bond in the sheet has changed by over 10%, so the barriers only say where the free sheet's edges would lie"]}, "run_times": ["starting structure from the learned potential PET-MAD, 2 runs (78 to 93 atoms): 52 to 87 s each on 16 vCPUs (AMD EPYC, Intel Xeon).", "r²SCAN+rVV10 relaxation in our DFT code, 2 runs (78 to 93 atoms): 518 to 795 s each on 16 vCPUs (Intel Xeon).", "r²SCAN+rVV10 single point in our DFT code, 2 runs (78 to 93 atoms): 70 to 142 s each on 60 vCPUs (AMD EPYC, Intel Xeon).", "r²SCAN+rVV10 single points on the whole and its two parts in our DFT code, 2 runs (78 to 93 atoms): 128 to 377 s each on 16 vCPUs (AMD EPYC, Intel Xeon)."]}